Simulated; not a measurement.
{"formula": "C12H14N4O4Zn", "space_group": "C2/c", "property": "spin–orbit splittings at the band edges", "method": {"name": "r²SCAN with spin–orbit coupling", "program": "dft", "known_error": "In our tests on 11 semiconductors with no atom heavier than tellurium, r²SCAN's split-off energies were typically 5% under the measured ones (in Carrier and Wei, arXiv:cond-mat/0403409), while its gaps are usually too narrow, and its spin splittings have had only one test against measurement (Sakano et al., arXiv:1205.3005)."}, "notes": ["The bands, and so the gap, were made self-consistent with spin–orbit coupling, with no atom moved.", "The crystal has an inversion, which with time reversal keeps every level twofold, so no band's spins are split.", "Coordinates of k are in the reciprocal axes of the conventional cell.", "The remaining notes are on the crystal's structure and ground state.", "The gap in r²SCAN+rVV10 is typically 20 to 30% too narrow, by our tests."], "values": {"r²SCAN_gap_without_the_coupling_eV": 3.62, "r²SCAN_gap_with_the_coupling_eV": 3.62, "valence_top_at": "Γ", "conduction_bottom_at": "zone-boundary point k = (0, 1, 0)", "valence_spin_splitting_meV": 0, "valence_spin_splitting_coefficient_α_eV_Å": 0, "conduction_spin_splitting_meV": 0, "conduction_spin_splitting_coefficient_α_eV_Å": 0}, "structure": {"cell": {"a": 10.841, "b": 13.376, "c": 9.413, "beta": 92.85}, "sites": [["Zn", "4e", 0, 0.1047, 0.25], ["C", "8f", 0.0593, 0.0288, 0.5268], ["C", "8f", 0.0628, 0.4879, 0.4715], ["C", "8f", 0.0851, 0.2606, 0.0464], ["C", "8f", 0.131, 0.42, 0.9217], ["C", "8f", 0.1968, 0.2766, 0.241], ["C", "8f", 0.2199, 0.3585, 0.1591], ["O", "8f", 0.0995, 0.0107, 0.651], ["O", "8f", 0.106, 0.0887, 0.4416], ["N", "8f", 0.1126, 0.2158, 0.1691], ["N", "8f", 0.1484, 0.3467, 0.0355], ["H", "8f", 0.0196, 0.2339, 0.9651], ["H", "8f", 0.0531, 0.4365, 0.3811], ["H", "8f", 0.0783, 0.3824, 0.8353], ["H", "8f", 0.1215, 0.4494, 0.5526], ["H", "8f", 0.2208, 0.4403, 0.8833], ["H", "8f", 0.2207, 0.0779, 0.8209], ["H", "8f", 0.2341, 0.2581, 0.3461]], "relaxed_in": "r²SCAN+rVV10", "starting_structure": "a measured one from the Crystallography Open Database"}, "ground_state": {"method": "r²SCAN+rVV10", "program": "dft", "energy_above_hull_meV_per_atom": 168, "magnetic_order": "none"}, "notes_on_the_results": {"notes": ["Without the coupling, neither edge is a threefold level that lies clear of the other bands, so no split-off energy is given."]}, "run_times": {"this_property": ["r²SCAN single point, 2 runs (70 atoms): 9 s (18 k-points) and 17 s (60 k-points) on 16 vCPUs (AMD EPYC).", "r²SCAN single point with band energies, 3 runs (70 atoms, 18 k-points): from 10 s (bands at 11 k-points) to 23 s (bands at 57 k-points) on 16 vCPUs (AMD EPYC), summing to 50 s.", "r²SCAN+SOC single point with band energies (70 atoms, 18 k-points, with a search for the band edges over many further k-points): 26 s on 16 vCPUs (AMD EPYC).", "Together these used 27 vCPU-minutes."]}}